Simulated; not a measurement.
{"formula": "CuCoPtS4", "space_group": "Imma", "property": "lattice thermal conductivity", "of": {"temperature_K": 300}, "method": {"name": "the phonons' Boltzmann equation with three-phonon, four-phonon and isotope scattering, and wave-like tunnelling between branches, on forces from r²SCAN", "program": "The DFT code, phono3py 4.13 and FourPhonon 1.3, with our own scripts for the force constants", "known_error": "In our test of r²SCAN near 300 K on 44 crystals that are bonded in three dimensions, it lay typically 13% above single crystals' measured values and 50% above polycrystals', and one in ten was off by a factor of 2."}, "notes": ["The conductivity is a mean over directions, for the perfect lattice as it is at 0 K, whether or not that survives to this temperature.", "The force constants were fitted to the forces in 100 randomly displaced supercells, with Born charges found by perturbation theory with r²SCAN.", "The strongest bonds set the cubic forces' share, which says little of a loosely held atom.", "The carriers' medians are weighted by the heat that each mode carries, and that of the free path needn't be the product of the other two. These medians follow whichever modes still carry the heat, so more scattering can raise them.", "Branches are counted from the lowest at each wavevector.", "The phonons' mesh has 630 wavevectors, and a listed mode's share of the heat is that of all its equivalent wavevectors together. The modes nearest Γ also stand for the longer waves that the mesh misses, so their shares, and those of the lowest frequencies, depend on the mesh.", "Tunnelling between branches is in the conductivity, and is left out of the shares of the heat and of the medians.", "The grains' walls are taken to scatter every phonon. The values by axis within one grain include tunnelling.", "The crystal is taken as perfectly ordered, and any mixing of its elements on one kind of site, as in a solid solution, would usually lower the conductivity, and greatly if their masses differ widely.", "An element's sites are numbered in the order in which the structure lists them.", "Wavevectors q are in the reciprocal axes of the conventional cell.", "The values leave out spin–orbit coupling.", "The remaining notes are on the crystal's structure and ground state.", "r²SCAN puts Cu's and Ag's filled d levels too high, so such a compound's gap is typically 0.6 to 1.1 eV too narrow, and can close."], "values": {"conductivity_W_per_m_K": 21, "conductivity_by_axis_W_per_m_K": {"a": 20, "b": 23, "c": 19}, "isotopically_pure_conductivity_W_per_m_K": 21, "conductivity_in_100_nm_grains_W_per_m_K": 8.2, "conductivity_by_axis_within_one_100_nm_grain_W_per_m_K": {"a": 8.3, "b": 9.3, "c": 6.8}, "frequency_below_which_heat_is_carried_in_100_nm_grains_cm-1": {"50%": 79, "90%": 191}, "percent_of_heat_by_the_lowest_three_branches_in_100_nm_grains": 72, "lattice_thermal_diffusivity_mm2_per_s": 9.3, "isochoric_heat_capacity_MJ_per_m3_K": 2.21, "heat_carriers": {"median_free_path_nm": 170, "median_speed_km_per_s": 2.9, "median_lifetime_ps": 55, "percent_of_heat_capacity_that_carries_half_the_heat": 0.9}, "frequency_below_which_heat_is_carried_cm-1": {"50%": 55, "90%": 115}, "percent_of_heat_by_frequency_cm-1": {"0 to 20": 5, "20 to 40": 25, "40 to 60": 25, "60 to 80": 18, "80 to 100": 12, "100 to 120": 4, "120 to 140": 1, "140 to 160": 2, "160 to 180": 2, "over 180": 4}, "percent_of_heat_by_branch": {"1": 33, "2": 34, "3": 21, "4": 2, "5": 1, "6": 0, "7 to 42": 9}, "modes_that_carry_the_most_heat": [{"branch": 1, "at": "q = (1/9, 0, 0)", "equivalent_wavevectors": 2, "frequency_cm-1": 15, "speed_km_per_s": 2.8, "lifetime_ps": 670, "percent_of_heat": 2.2}, {"branch": 2, "at": "q = (1/9, 1/7, 1/5)", "equivalent_wavevectors": 8, "frequency_cm-1": 34, "speed_km_per_s": 3.1, "lifetime_ps": 140, "percent_of_heat": 2.1}, {"branch": 1, "at": "q = (0, 1/7, 0)", "equivalent_wavevectors": 2, "frequency_cm-1": 20, "speed_km_per_s": 2.9, "lifetime_ps": 400, "percent_of_heat": 1.9}, {"branch": 3, "at": "q = (1/9, 1/7, 1/5)", "equivalent_wavevectors": 8, "frequency_cm-1": 60, "speed_km_per_s": 5.0, "lifetime_ps": 47, "percent_of_heat": 1.9}, {"branch": 3, "at": "q = (0, 1/7, 0)", "equivalent_wavevectors": 2, "frequency_cm-1": 38, "speed_km_per_s": 5.5, "lifetime_ps": 110, "percent_of_heat": 1.8}, {"branch": 1, "at": "q = (1/9, 1/7, 1/5)", "equivalent_wavevectors": 8, "frequency_cm-1": 32, "speed_km_per_s": 2.9, "lifetime_ps": 130, "percent_of_heat": 1.8}, {"branch": 3, "at": "q = (0, 0, 1/5)", "equivalent_wavevectors": 2, "frequency_cm-1": 37, "speed_km_per_s": 5.3, "lifetime_ps": 110, "percent_of_heat": 1.7}, {"branch": 3, "at": "q = (1/9, 0, 0)", "equivalent_wavevectors": 2, "frequency_cm-1": 30, "speed_km_per_s": 5.3, "lifetime_ps": 140, "percent_of_heat": 1.7}], "heat_capacity_weighted_anharmonic_linewidth_percent_of_frequency": 0.64, "cubic_forces_at_classical_thermal_displacements_percent_of_harmonic": 14, "four_phonon_percent_of_heat_carrying_phonons_scattering": 7, "tunnelling_percent_of_conductivity": 1}, "structure": {"cell": {"a": 6.775, "b": 6.952, "c": 9.717}, "sites": [["Cu", "4e", 0, 0.25, 0.6305], ["Co", "4c", 0.25, 0.25, 0.25], ["Pt", "4a", 0, 0, 0], ["S", "8h", 0, 0.0297, 0.2445], ["S", "8i", 0.2369, 0.25, 0.0171]], "relaxed_in": "r²SCAN", "starting_structure": "a calculated one from the Alexandria database"}, "ground_state": {"method": "r²SCAN", "program": "dft", "energy_above_hull_meV_per_atom": 0, "magnetic_order": "none"}, "notes_on_the_results": {"notes": ["The conductivity would be 8% higher without four-phonon scattering, and unchanged in the relaxation-time approximation.", "Our own correction for the longest sound waves, which phono3py's mesh samples poorly, gives 13% of the conductivity.", "By the fitted force constants, the lowest optical mode at Γ is 117 cm⁻¹, moving the atoms mostly along c, with 77% of its kinetic energy on Pt and 16% on S (16% on S1); and the lowest mode of the waves that double the cell, at q = (1/2, 0, 1/2), is 68 cm⁻¹, moving the atoms mostly along b, with 62% of its kinetic energy on Pt and 24% on S (16% on S2). A mode can be low because its atoms are heavy, so these shares needn't show which atom is held most loosely.", "A separate calculation of its harmonic spectrum, by frozen waves, found no imaginary mode at its own wavevectors."]}, "run_times": {"this_property": ["Drawing of randomly displaced supercells: 1 s on 4 vCPUs (AMD EPYC).", "r²SCAN single point, 98 runs: from 9 s (56 atoms, 9 k-points) to 28 s (70 atoms, 12 k-points) on 16 vCPUs (AMD EPYC), summing to 26 min.", "r²SCAN single point, 6 runs (42 atoms, 9 k-points): 28 to 33 s each on 4 vCPUs (AMD EPYC), summing to 3.2 min.", "r²SCAN DFPT permittivity and Born charges with their ground state (14 atoms, 5×5×5 k-mesh, further k-points of its own for the field's response): 35 s on 16 vCPUs (AMD EPYC).", "phono3py and FourPhonon, phonon Boltzmann transport with three-phonon scattering and randomly sampled four-phonon processes, after a fit of force constants to given forces (14 atoms, 630 three-phonon q-points): 5.4 min on 16 vCPUs (AMD EPYC).", "Together these used 8.8 vCPU-hours."]}}